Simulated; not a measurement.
{"formula": "In5S5Br", "space_group": "Pmn2_1", "property": "lattice thermal conductivity", "of": {"temperature_K": 300}, "method": {"name": "the phonons' Boltzmann equation with three-phonon, four-phonon and isotope scattering, and wave-like tunnelling between branches, on forces from r²SCAN", "program": "The DFT code, phono3py 4.13 and FourPhonon 1.3, with our own scripts for the force constants", "known_error": "In our test of r²SCAN near 300 K on 7 crystals with such strongly damped phonons, it was typically a factor of 1.4 from the measured value, and mostly too low."}, "notes": ["The conductivity is a mean over directions, for the perfect lattice as it is at 0 K, whether or not that survives to this temperature.", "The force constants were fitted to the forces in 70 randomly displaced supercells, with Born charges found by perturbation theory with r²SCAN.", "The strongest bonds set the cubic forces' share, which says little of a loosely held atom.", "The carriers' medians are weighted by the heat that each mode carries, and that of the free path needn't be the product of the other two. These medians follow whichever modes still carry the heat, so more scattering can raise them.", "The carriers' speed along a direction is only its part that way, and the figures that name no direction are of the mean.", "Branches are counted from the lowest at each wavevector.", "The phonons' mesh has 273 wavevectors, and a listed mode's share of the heat is that of all its equivalent wavevectors together. The modes nearest Γ also stand for the longer waves that the mesh misses, so their shares, and those of the lowest frequencies, depend on the mesh. The four-phonon rates are sampled at random, so the lifetime and share of a mode that is scattered mostly that way can be far off.", "Tunnelling between branches is in the conductivity, and is left out of the shares of the heat and of the medians.", "An element's sites are numbered in the order in which the structure lists them.", "Wavevectors q are in the reciprocal axes of the conventional cell.", "The remaining notes are on the crystal's structure and ground state.", "The gap in r²SCAN is typically 20 to 30% too narrow, by our tests."], "caution": "Some of these results are doubtful; see the notes after them.", "structure": {"cell": {"a": 3.954, "b": 9.14, "c": 15.134}, "sites": [["In", "2a", 0, 0.0232, 0], ["In", "2a", 0, 0.3165, 0.0474], ["In", "2a", 0, 0.3822, 0.646], ["In", "2a", 0, 0.6324, 0.8492], ["In", "2a", 0, 0.8969, 0.271], ["S", "2a", 0, 0.0638, 0.4078], ["S", "2a", 0, 0.27, 0.807], ["S", "2a", 0, 0.4434, 0.1973], ["S", "2a", 0, 0.5267, 0.4968], ["S", "2a", 0, 0.8037, 0.1067], ["Br", "2a", 0, 0.8998, 0.7054]], "relaxed_in": "r²SCAN", "starting_structure": "a measured one from the Crystallography Open Database"}, "values": {"conductivity_W_per_m_K": 0.59, "conductivity_by_axis_W_per_m_K": {"a": 1.0, "b": 0.4, "c": 0.36}, "isotopically_pure_conductivity_W_per_m_K": 0.59, "conductivity_in_100_nm_grains_W_per_m_K": 0.54, "conductivity_by_axis_within_one_100_nm_grain_W_per_m_K": {"a": 0.94, "b": 0.38, "c": 0.32}, "frequency_below_which_heat_is_carried_in_100_nm_grains_cm-1": {"50%": 56, "90%": 184}, "percent_of_heat_by_the_lowest_three_branches_in_100_nm_grains": 27, "lattice_thermal_diffusivity_mm2_per_s": 0.37, "isochoric_heat_capacity_MJ_per_m3_K": 1.57, "heat_carriers": {"median_free_path_nm": 2.5, "median_speed_km_per_s": 1.2, "median_lifetime_ps": 2.3, "percent_of_heat_capacity_that_carries_half_the_heat": 3.5}, "heat_carriers_along_the_best_direction": {"median_speed_km_per_s": 1.0, "median_lifetime_ps": 2.0, "percent_of_heat_capacity_that_carries_half_the_heat": 4.0}, "heat_carriers_along_the_worst_direction": {"median_speed_km_per_s": 1.0, "median_lifetime_ps": 7.4, "percent_of_heat_capacity_that_carries_half_the_heat": 0.11}, "frequency_below_which_heat_is_carried_cm-1": {"50%": 49, "90%": 166}, "percent_of_heat_by_frequency_cm-1": {"0 to 25": 31, "25 to 50": 20, "50 to 75": 14, "75 to 100": 13, "100 to 125": 8, "125 to 150": 4, "150 to 175": 1, "175 to 200": 1, "200 to 225": 2, "225 to 250": 3, "over 250": 3}, "percent_of_heat_by_branch": {"1": 18, "2": 12, "3": 4, "4": 5, "5": 3, "6": 4, "7 to 66": 56}, "modes_that_carry_the_most_heat": [{"branch": 1, "at": "q = (0, 0, 1/3)", "equivalent_wavevectors": 2, "frequency_cm-1": 13, "speed_km_per_s": 1.6, "lifetime_ps": 44, "percent_of_heat": 4.0}, {"branch": 2, "at": "q = (1/13, 1/7, 0)", "equivalent_wavevectors": 4, "frequency_cm-1": 17, "speed_km_per_s": 1.9, "lifetime_ps": 21, "percent_of_heat": 3.5}, {"branch": 1, "at": "q = (0, 1/7, 1/3)", "equivalent_wavevectors": 4, "frequency_cm-1": 14, "speed_km_per_s": 1.4, "lifetime_ps": 31, "percent_of_heat": 3.1}, {"branch": 2, "at": "q = (1/13, 0, 0)", "equivalent_wavevectors": 2, "frequency_cm-1": 14, "speed_km_per_s": 2.2, "lifetime_ps": 22, "percent_of_heat": 2.9}, {"branch": 1, "at": "q = (1/13, 1/7, 0)", "equivalent_wavevectors": 4, "frequency_cm-1": 17, "speed_km_per_s": 1.9, "lifetime_ps": 14, "percent_of_heat": 2.4}, {"branch": 1, "at": "q = (1/13, 1/7, 1/3)", "equivalent_wavevectors": 8, "frequency_cm-1": 17, "speed_km_per_s": 1.5, "lifetime_ps": 11, "percent_of_heat": 2.0}, {"branch": 1, "at": "q = (1/13, 0, 0)", "equivalent_wavevectors": 2, "frequency_cm-1": 13, "speed_km_per_s": 1.9, "lifetime_ps": 18, "percent_of_heat": 1.9}, {"branch": 1, "at": "q = (1/13, 0, 1/3)", "equivalent_wavevectors": 4, "frequency_cm-1": 15, "speed_km_per_s": 1.3, "lifetime_ps": 21, "percent_of_heat": 1.9}], "heat_capacity_weighted_anharmonic_linewidth_percent_of_frequency": 5.2, "cubic_forces_at_classical_thermal_displacements_percent_of_harmonic": 20, "four_phonon_percent_of_heat_carrying_phonons_scattering": 22, "tunnelling_percent_of_conductivity": 33}, "ground_state": {"method": "r²SCAN", "program": "dft", "energy_above_hull_meV_per_atom": 6, "magnetic_order": "none"}, "notes_on_the_results": {"notes": ["The conductivity would be 31% higher without four-phonon scattering, and 3% lower in the relaxation-time approximation.", "Our own correction for the longest sound waves, which phono3py's mesh samples poorly, gives 8% of the conductivity.", "The grains' walls are taken to scatter every phonon. The conductivity in grains includes 0.19 W/(m K) of tunnelling, which was calculated again with the walls' scattering added to the modes' widths. The values by axis within one grain include tunnelling.", "Tunnelling isn't calculated again for the mean values without four-phonon scattering and with one isotope of each element, but is held at 0.19 W/(m K).", "By the fitted force constants, the lowest optical mode at Γ is 19 cm⁻¹, moving the atoms mostly along a, with 100% of its kinetic energy on In (99% on In4); and the lowest mode of the waves that double the cell, at q = (0, 0, 1/2), is 18 cm⁻¹, moving the atoms mostly along b, with 74% of its kinetic energy on In (22% on In4 and 16% on In2) and 17% on S. Under 40 cm⁻¹ the fit can be off by tens of cm⁻¹, and can hide a weak instability. A mode can be low because its atoms are heavy, so these shares needn't show which atom is held most loosely.", "At 300 K its phonons are strongly damped. Heat then also shifts their frequencies, which is left out, and can change the value by a third or more.", "A separate calculation of its harmonic spectrum, by frozen waves, found no imaginary mode at its own wavevectors."]}, "run_times": {"this_property": ["Drawing of randomly displaced supercells: 2 s on 4 vCPUs (AMD EPYC).", "r²SCAN single point, 74 runs: from 5 s (66 atoms, 4 k-points) to 80 s (110 atoms, 4 k-points) on 16 vCPUs, summing to 24 min.", "r²SCAN DFPT permittivity and Born charges with their ground state (22 atoms, 42 k-points, further k-points of its own for the field's response): 1.9 min on 16 vCPUs (Intel Xeon).", "phono3py and FourPhonon, phonon Boltzmann transport with three-phonon scattering and randomly sampled four-phonon processes, after a fit of force constants to given forces (22 atoms, 273 three-phonon q-points): 5.7 min on 16 vCPUs (AMD EPYC).", "Together these used 8.5 vCPU-hours."]}}